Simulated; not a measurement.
{"material": "amorphous Si₈₁P₁₉ oxide", "family": "silicate glasses and oxynitrides", "design": {"base": "Si", "second": "P", "second_percent": 19, "third": null, "third_percent": 0, "fourth": null, "fourth_percent": 0, "nitrogen": 0}, "nominal_atomic_percent": {"O": 67.69, "P": 6.14, "Si": 26.17}, "method": "One cell of this glass, which learned potentials quenched from the melt and DFT then relaxed. One cell's values scatter about the glass's. Springs kept the hot anions from pairing. So fast a quench leaves more disorder than a real glass has, and the composition may really crystallise or unmix. VASP then calculated the cells in r²SCAN+rVV10 at one k-point, without spin. A learned potential proposes how the ions follow a strain or a field, and directions in which it slides are pinned. That can leave one cell's modulus a fifth too high. The moduli are Voigt's averages, an upper bound. Neighbours are counted within 1.32 times the cation's usual distance to its three nearest anions, and their means are over the cations. The mean bond length averages each kind of bond's median. The formation energy is from the elements' crystals and molecules, with no correction. The electrons' responses are plain r²SCAN's. The spectrum is of independent electrons on a finer mesh, with the empty bands raised by HSE06's shift. Tauc's line is fitted where α is 30,000 to 200,000 per cm, and no gap is given where it ends well below the cells' lowest transitions. The index is at 633 nm, from ε∞ in a finite field, with that spectrum's dispersion.", "check_against_measurements": {"summary": "Against measurements on dense films and bulk glasses of oxides and oxynitrides, this method's mean error, and its root-mean-square error in a change, were: density 1% low and 5% (45 cases); Young's modulus 18% low and 21% (29 cases); index 1% high and 3% (34 cases); dielectric constant κ 3% low and 37% (76 cases); Tauc gap 13% low and 23% (31 cases, and 1 with no value). Over amorphous materials of all sorts, they were 1% high and 2% for 50 bond lengths, and 1% high and 13% for 53 coordination numbers. No formation energy or thermal conductivity was compared.", "properties": {"density": {"bar": "met", "least_change_taken_as_resolved": "12%"}, "Young's modulus": {"bar": "missed, with an error in a change of 21% (23% among films), against a bar of 11% and 64% for predicting no change", "least_change_taken_as_resolved": "26%"}, "refractive index": {"bar": "missed, with an error in a change of 4.1% among films, against a bar of 3.5% and 19% for predicting no change", "least_change_taken_as_resolved": "7%"}, "dielectric constant κ": {"bar": "missed, with an error in a change of 37% (45% among films), against a bar of 15% and 90% for predicting no change", "least_change_taken_as_resolved": "45%"}, "Tauc gap": {"bar": "missed, with an error in a change of 23%, against a bar of 9% and 39% for predicting no change", "least_change_taken_as_resolved": "26%"}, "mean bond length": {"bar": "missed, with an error in a change of 2.7% among films, against a bar of 2% and 22% for predicting no change", "least_change_taken_as_resolved": "4%"}, "mean coordination number": {"bar": "missed, with an error in a change of 13% (15% among films), against a bar of 10% and 69% for predicting no change", "least_change_taken_as_resolved": "17%"}}}, "atoms_in_the_cell": {"O": 67, "P": 6, "Si": 26}, "density_g_per_cm3": 2.371, "youngs_modulus_gpa": 63.499, "mean_coordination": 4.062, "mean_bond_length_angstrom": 1.61, "formation_energy_ev_per_atom": -2.828, "static_dielectric_constant": 4.229, "refractive_index": 1.491, "tauc_gap_ev": 7.938, "bulk_modulus_gpa": 42.337, "shear_modulus_gpa": 25.399, "electronic_dielectric_constant": 2.2, "hse06_gap_between_levels_at_gamma_ev": 6.401, "failures": [], "structure_from_the_learned_potential": {"cubic_cell_side_angstrom": 11.115, "positions_angstrom": {"O": [[9.142, 3.682, 4.708], [9.508, 9.782, 5.474], [10.108, 3.205, 2.472], [9.394, 10.047, 2.058], [8.735, 5.336, 6.724], [6.031, 2.712, 1.543], [4.759, 10.094, 6.149], [2.583, 9.63, 1.177], [3.146, 3.549, 10.427], [10.053, 6.07, 4.577], [10.08, 6.717, 10.665], [7.487, 0.453, 1.093], [3.787, 10.04, 3.362], [4.454, 10.683, 8.66], [8.264, 1.705, 3.454], [1.684, 2.49, 6.655], [3.128, 1.347, 2.75], [10.452, 3.217, 10.983], [5.542, 1.168, 10.505], [7.104, 0.004, 8.734], [10.384, 5.825, 1.87], [1.139, 5.19, 10.595], [5.072, 0.294, 1.767], [3.945, 5.204, 3.774], [0.082, 4.515, 6.371], [5.092, 0.802, 4.232], [0.927, 7.177, 8.817], [6.919, 3.556, 7.253], [2.175, 4.475, 8.186], [1.352, 3.071, 1.135], [2.925, 8.709, 7.598], [7.164, 10.568, 5.156], [8.097, 8.634, 3.862], [4.435, 3.074, 8.101], [7.814, 4.083, 2.557], [10.669, 8.045, 3.139], [9.077, 3.951, 8.853], [8.95, 10.286, 10.563], [8.299, 5.312, 0.496], [2.621, 4.896, 5.758], [5.003, 8.515, 1.515], [1.753, 0.715, 4.658], [0.397, 9.085, 7.123], [1.764, 3.146, 3.922], [1.242, 7.676, 0.256], [4.468, 5.448, 9.251], [5.783, 1.387, 6.56], [11.08, 0.493, 6.534], [3.063, 7.522, 2.853], [7.546, 8.351, 6.361], [6.037, 7.191, 10.532], [7.066, 5.577, 8.881], [1.531, 9.576, 9.622], [2.87, 5.221, 1.416], [8.675, 7.581, 1.496], [5.914, 9.733, 10.558], [7.867, 2.912, 11.015], [9.4, 10.249, 8.035], [0.634, 1.276, 2.523], [2.524, 0.081, 7.049], [3.661, 8.274, 10.398], [4.786, 3.615, 5.536], [5.97, 4.745, 0.179], [10.114, 1.051, 0.816], [4.859, 6.113, 5.992], [9.23, 1.459, 9.285], [1.302, 5.908, 3.475]], "P": [[8.026, 9.241, 5.321], [4.118, 5.046, 5.333], [8.784, 3.063, 3.291], [9.321, 6.318, 0.848], [4.263, 0.362, 3.036], [1.7, 1.758, 3.475]], "Si": [[9.191, 2.886, 10.066], [9.802, 4.868, 5.621], [3.557, 4.136, 8.977], [8.99, 11.06, 0.883], [6.132, 1.271, 0.9], [5.899, 5.687, 9.986], [10.939, 6.452, 3.308], [3.598, 8.868, 2.217], [10.954, 2.39, 1.283], [8.666, 11.079, 9.179], [1.472, 0.974, 6.251], [10.379, 10.184, 6.797], [1.438, 8.627, 8.26], [1.594, 4.09, 6.725], [5.738, 10.983, 9.567], [3.685, 10.128, 7.362], [5.754, 0.118, 5.593], [2.797, 5.916, 2.857], [9.224, 8.618, 2.68], [5.492, 2.948, 6.881], [2.237, 8.864, 10.906], [5.165, 8.41, 11.015], [2.113, 4.229, 0.356], [7.935, 4.623, 7.934], [0.585, 6.639, 10.313], [7.114, 3.895, 0.995]]}}, "structure_relaxed_by_dft": {"cubic_cell_side_angstrom": 11.167, "positions_angstrom": {"O": [[9.215, 3.712, 4.7], [9.555, 9.844, 5.489], [10.168, 3.211, 2.476], [9.481, 10.078, 2.003], [8.762, 5.34, 6.74], [6.096, 2.718, 1.561], [4.794, 10.141, 6.226], [2.598, 9.665, 1.204], [3.154, 3.562, 10.468], [10.123, 6.101, 4.61], [10.14, 6.726, 10.739], [7.549, 0.454, 1.091], [3.831, 10.055, 3.379], [4.442, 10.787, 8.722], [8.326, 1.727, 3.468], [1.672, 2.503, 6.665], [3.153, 1.286, 2.756], [10.499, 3.235, 11.023], [5.551, 1.156, 10.607], [7.104, 0.036, 8.8], [10.413, 5.846, 1.898], [1.164, 5.23, 10.657], [5.153, 0.284, 1.833], [3.947, 5.229, 3.817], [0.071, 4.531, 6.407], [5.08, 0.774, 4.289], [0.928, 7.232, 8.89], [6.931, 3.581, 7.278], [2.186, 4.48, 8.22], [1.354, 3.092, 1.119], [2.91, 8.794, 7.662], [7.193, 10.617, 5.199], [8.153, 8.746, 3.837], [4.451, 3.086, 8.135], [7.882, 4.094, 2.558], [10.718, 8.077, 3.149], [9.094, 3.972, 8.886], [8.999, 10.36, 10.58], [8.338, 5.346, 0.512], [2.609, 4.887, 5.775], [5.022, 8.553, 1.509], [1.757, 0.732, 4.662], [0.36, 9.148, 7.211], [1.835, 3.143, 3.89], [1.247, 7.713, 0.281], [4.485, 5.454, 9.305], [5.809, 1.401, 6.588], [11.144, 0.489, 6.547], [3.093, 7.534, 2.862], [7.616, 8.362, 6.313], [6.035, 7.205, 10.588], [7.087, 5.592, 8.921], [1.519, 9.632, 9.703], [2.898, 5.225, 1.43], [8.731, 7.612, 1.499], [5.92, 9.761, 10.585], [7.921, 2.932, 11.073], [9.386, 10.364, 8.021], [0.661, 1.291, 2.515], [2.551, 0.108, 7.048], [3.657, 8.317, 10.458], [4.781, 3.621, 5.565], [6.016, 4.751, 0.172], [10.181, 1.063, 0.809], [4.83, 6.101, 6.067], [9.255, 1.485, 9.326], [1.303, 5.933, 3.464]], "P": [[8.079, 9.3, 5.315], [4.107, 5.049, 5.371], [8.848, 3.081, 3.295], [9.367, 6.34, 0.863], [4.3, 0.327, 3.068], [1.736, 1.753, 3.465]], "Si": [[9.231, 2.913, 10.105], [9.846, 4.891, 5.644], [3.571, 4.147, 9.015], [9.056, 11.119, 0.858], [6.183, 1.266, 0.934], [5.921, 5.702, 10.033], [10.99, 6.483, 3.326], [3.621, 8.887, 2.229], [11.013, 2.408, 1.277], [8.678, 11.16, 9.205], [1.479, 0.985, 6.258], [10.411, 10.25, 6.825], [1.424, 8.693, 8.333], [1.586, 4.103, 6.76], [5.738, 11.042, 9.636], [3.693, 10.203, 7.42], [5.78, 0.111, 5.645], [2.81, 5.926, 2.872], [9.287, 8.67, 2.664], [5.505, 2.963, 6.906], [2.236, 8.91, 10.98], [5.172, 8.439, 11.056], [2.134, 4.25, 0.356], [7.954, 4.644, 7.96], [0.594, 6.677, 10.384], [7.166, 3.912, 0.999]]}}, "run_times": ["melt and quench on the learned potential PET-MAD-S 1.6, 6 runs (99 atoms): 4,396 to 11,660 s each on 4 vCPUs (AMD EPYC, Intel Xeon).", "r²SCAN+rVV10 relaxation in VASP, 6 runs (99 atoms): 253 to 893 s each on 16 vCPUs (AMD EPYC, Intel Xeon).", "r²SCAN response to a field in VASP, 4 runs (99 atoms): 623 to 1,872 s each on 16 vCPUs (AMD EPYC, Intel Xeon).", "r²SCAN response to a field in VASP (again, by damped steps, as the Born charges had missed their sum rule), 4 runs (99 atoms): 1,149 to 2,749 s each on 16 vCPUs (AMD EPYC, Intel Xeon).", "r²SCAN+rVV10 force constants in VASP, 4 runs (99 atoms): 405 to 926 s each on 16 vCPUs (AMD EPYC, Intel Xeon).", "r²SCAN+rVV10 elastic constants in VASP, 6 runs (99 atoms): 726 to 920 s each on 16 vCPUs (AMD EPYC, Intel Xeon).", "HSE06 levels in VASP, 4 runs (99 atoms): 120 to 220 s each on 16 vCPUs (AMD EPYC, Intel Xeon).", "r²SCAN optical spectrum in VASP, 4 runs (99 atoms): 397 to 536 s each on 16 vCPUs (AMD EPYC, Intel Xeon)."]}